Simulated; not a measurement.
{"film": "amorphous In–Zn oxide (In:Zn = 1:3)", "defect": "none", "method": "Plane-wave PAW DFT in VASP 6.6.1, with the potentials In_d, Ga_d_GW, Zn, O and H, at 450 eV, in a periodic amorphous cell of about 72 metal atoms, made self-consistent at the one k-point (¼, ¼, ¼). Each run begins with a rough one in PBEsol, which in a charged cell gives a BRMIX warning, as it starts from neutral atoms. Every run is a single point at a structure that r²SCAN relaxed in our DFT code, in a cell that a learned potential had quenched. r²SCAN and LAK are meta-GGAs, and HSE06 is a screened hybrid. A quadrupole coupling, as NMR sees it, is C_Q = eQV_zz/h, where V_zz is the largest principal value in size of the electric field gradient at the nucleus, with the atoms at rest and no spin. η is that tensor's asymmetry, from 0 to 1, and near 1 the sign of C_Q means little. Q is 2.85783 for ²H, −25.58 for ¹⁷O, 772 for ¹¹⁵In, 107 for ⁷¹Ga and 122 for ⁶⁷Zn, in mb (Pyykkö, Mol. Phys. 116, 1328, 2018), the last good to 8%. The cores are frozen, so their polarisation is left out. Semicore r²SCAN frees the s and p shells under the metals' d shells, with their _sv_GW potentials at 520 eV. In, Ga and Zn count as bonded to O within 2.65, 2.35 and 2.5 Å, and to H within 2.45, 2.2 and 2.25, and H to O within 1.3.", "film's_making": "The film is modelled by 7 cubic, periodic and stoichiometric cells of 153 atoms, with no surface and no hydrogen of their own. A learned potential cooled each from a melt, at 30 K/ps from 1,900 to 700 K, at no pressure. Most compositions were cooled more slowly, but those like this one then tend to crystallise. 3 more of this film's cells were dropped for beginning to crystallise. r²SCAN relaxed the cells to zero pressure, though a cube keeps a shear stress of about 1 GPa, and aged them: it put a vacancy (neutral, and +2) or a proton at each O, or a hydride beside each metal atom, relaxed, undid that and relaxed again, and kept any form that was over 0.04 eV lower with no O–O or metal–metal bond. A wider search can still find lower ones. A sputtered or ALD film isn't made so, and its structure may differ.", "known_errors": "Against PySCF's r²SCAN with all electrons in 11 small molecules, the gradients at In, Ga and Zn were on average 10 to 12% too small with the usual potentials, and 2 to 4% with semicore ones, which free the next s and p shells. With either they were about 4% too small at O, and 3% too large at H. In four cells of amorphous InGaZnO₄, semicore potentials raised In's by 10%, Ga's by 9% and Zn's by 4%. No value here is corrected for that. In five defects' cells with the usual potentials, a cutoff of 600 eV or four k-points moved an element's in r²SCAN by under 1% on average. No larger cell was tried, and no second code has repeated a film.", "lab_check": "Against seven measured couplings of Zn, Ga and O in crystalline oxides and hydroxides, r²SCAN's median miss was 20%, which misses our bar of 15%, LAK's 20% and HSE06's 18%. r²SCAN's were 20 to 26% too small at three Ga, 43% at the one Zn, and up to 17% too large at three O. With semicore potentials, which we tried afterwards, its median miss was 18%. We found none at In or H, or in a film.", "summary_of": "Quadrupole couplings", "density_g/cm³": 6.03, "cells": 7, "the mean size of ¹¹⁵In's C_Q over a cell's atoms, in MHz": {"values": 7, "mean": {"r²SCAN": 189, "LAK": 187, "HSE06": 199, "semicore r²SCAN": 206}, "standard_deviation": {"r²SCAN": 8, "LAK": 8, "HSE06": 8, "semicore r²SCAN": 9}, "least": {"r²SCAN": 179, "LAK": 178, "HSE06": 189, "semicore r²SCAN": 193}, "most": {"r²SCAN": 200, "LAK": 198, "HSE06": 210, "semicore r²SCAN": 220}}, "the mean size of ¹⁷O's C_Q over a cell's atoms, in MHz": {"values": 7, "mean": {"r²SCAN": 2.44, "LAK": 2.31, "HSE06": 2.55, "semicore r²SCAN": 2.43}, "standard_deviation": {"r²SCAN": 0.11, "LAK": 0.1, "HSE06": 0.11, "semicore r²SCAN": 0.11}, "least": {"r²SCAN": 2.33, "LAK": 2.21, "HSE06": 2.43, "semicore r²SCAN": 2.32}, "most": {"r²SCAN": 2.58, "LAK": 2.44, "HSE06": 2.69, "semicore r²SCAN": 2.57}}, "the mean size of ⁶⁷Zn's C_Q over a cell's atoms, in MHz": {"values": 7, "mean": {"r²SCAN": 20.5, "LAK": 20.9, "HSE06": 21.0, "semicore r²SCAN": 21.2}, "standard_deviation": {"r²SCAN": 0.9, "LAK": 0.9, "HSE06": 0.9, "semicore r²SCAN": 0.9}, "least": {"r²SCAN": 18.9, "LAK": 19.3, "HSE06": 19.4, "semicore r²SCAN": 19.5}, "most": {"r²SCAN": 21.4, "LAK": 21.8, "HSE06": 22.0, "semicore r²SCAN": 22.1}}}